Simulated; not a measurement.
{"material": "amorphous Sb₃₅As₂₉S₃₆", "nominal_atomic_percent": {"As": 29.0, "S": 36.0, "Sb": 35.0}, "how_its_cells_were_made": "A learned potential (a NEP) cooled 6 melts of about 100 atoms (starting temperature 1200 K) at 0.7 K/ps, under 0.3 GPa, and another, PET-MAD, annealed them. VASP, in r²SCAN+rVV10 without spin, then relaxed each glass's atoms and volume at 0 K. The melts were cooled under a load, which was chosen to bring six trial glasses near their measured densities. So fast a quench leaves more disorder than a real glass has, and the composition may really crystallise or unmix.", "cell": "Number 6 of 6. One cell's values scatter about the glass's.", "atoms_in_the_cell": {"As": 29, "S": 36, "Sb": 35}, "structure": {"method": "A learned potential's quench, last relaxed in r²SCAN+rVV10 by our DFT code.", "cubic_cell_side_angstrom": 13.998, "positions_angstrom": {"As": [[8.52, 1.3, 7.24], [5.85, 13.27, 0.75], [0.75, 8.76, 7.8], [0.19, 7.39, 11.73], [6.1, 0.96, 7.52], [8.27, 13.65, 5.4], [10.11, 5.79, 10.94], [4.44, 6.76, 4.12], [1.27, 11.18, 10.13], [11.6, 10.83, 1.14], [6.57, 3.63, 4.73], [1.61, 5.49, 6.21], [3.3, 11.35, 0.01], [3.52, 4.08, 6.86], [5.41, 5.38, 5.94], [7.23, 0.77, 2.16], [2.27, 9.92, 4.86], [2.72, 7.3, 7.47], [11.48, 1.59, 4.63], [0.18, 8.76, 5.43], [9.11, 11.1, 1.65], [1.11, 12.49, 6.59], [4.05, 8.54, 5.78], [8.82, 3.33, 5.83], [2.35, 13.45, 13.11], [10.48, 13.35, 4.33], [2.29, 10.72, 7.82], [2.08, 6.25, 3.9], [8.36, 11.79, 7.06]], "S": [[2.97, 0.42, 9.29], [1.39, 10.12, 13.68], [13.51, 3.72, 10.59], [0.47, 11.96, 2.44], [0.02, 1.86, 7.45], [10.53, 2.6, 2.82], [3.12, 2.41, 5.42], [8.06, 7.52, 8.87], [7.31, 2.53, 0.75], [11.64, 6.18, 3.91], [6.87, 12.32, 10.73], [4.82, 11.92, 5.35], [5.25, 9.53, 2.46], [2.99, 0.6, 2.44], [11.87, 10.66, 7.71], [0.18, 3.4, 3.79], [1.49, 4.4, 0.29], [5.07, 9.4, 9.42], [8.53, 11.15, 13.47], [12.29, 0.54, 11.7], [3.44, 7.34, 0.01], [7.83, 7.07, 3.79], [6.08, 6.81, 11.83], [12.17, 10.83, 11.18], [5.7, 1.62, 11.59], [13.33, 1.18, 1.17], [9.29, 2.09, 10.84], [10.0, 5.22, 0.62], [6.65, 4.11, 9.42], [10.15, 9.58, 4.74], [6.13, 5.75, 1.18], [12.44, 4.64, 6.81], [8.84, 4.81, 7.52], [11.49, 6.83, 9.49], [12.53, 9.23, 2.39], [3.1, 4.85, 10.71]], "Sb": [[7.4, 3.5, 11.62], [1.06, 6.83, 0.32], [11.94, 4.55, 2.08], [9.73, 13.73, 1.77], [4.04, 1.2, 0.27], [0.03, 13.68, 8.73], [0.96, 5.69, 9.83], [2.92, 12.06, 2.6], [2.26, 9.12, 11.54], [10.75, 6.37, 7.14], [11.95, 9.24, 13.03], [7.64, 13.45, 12.74], [7.84, 9.48, 5.65], [2.34, 3.88, 2.65], [8.03, 4.52, 2.24], [5.26, 1.29, 4.99], [4.3, 5.32, 12.89], [12.02, 4.66, 12.46], [5.76, 12.2, 7.62], [13.0, 11.17, 5.57], [3.42, 12.59, 10.8], [13.92, 0.94, 3.55], [12.13, 2.93, 8.51], [6.6, 11.23, 3.69], [7.09, 8.03, 1.68], [10.35, 8.01, 2.83], [10.7, 2.04, 12.87], [6.25, 9.96, 11.5], [5.69, 6.92, 9.38], [13.76, 12.92, 0.24], [10.66, 12.74, 10.99], [8.78, 9.38, 10.28], [4.62, 2.4, 9.44], [9.44, 7.83, 12.59], [11.28, 13.0, 8.14]]}}, "density": {"method": "The volume that VASP's r²SCAN+rVV10 gave after the learned potential's quench.", "known_error": "It was about 4% under the measured density in 32 chalcogenide glasses and films.", "g_per_cm3": 4.59}, "thermal_conductivity": {"method": "Calculated by the harmonic theory of Allen and Feldman, in r²SCAN+rVV10 without spin, by our plane-wave PAW DFT code. That relaxed the cell's atoms again at its volume, to 0.003 eV/Å, and found its force constants by perturbation theory, at 300 eV and Γ. They were interpolated to 4×4×4 wavevectors. The long-ranged forces of the Born charges are left out in this cell, and the levels there are smeared by 0.05 eV. A mode's diffusivity sums its couplings to the others by the heat flux, and we gave that sum's delta function a Gaussian's standard deviation of 0.45 meV, which is four spacings of the lower half of the modes. The modes have Bose–Einstein statistics, and the structure is frozen at every temperature. Anharmonicity, the long free paths of sound waves, any electrons' heat and a film's interfaces are left out.", "known_error": "It usually reads low, and it failed its check on changes. For about 35 chalcogenide glasses and films at room temperature, it gave a median of about 0.75 of the measured value, and 0.6 to 1.15 for eight in ten. Most bulk selenides read about 0.7, as did Ge₂Sb₂Te₅, the best-measured film, while one laboratory's films and two Te-rich glasses mostly read high. It followed the changes among bulk Ge–Ga–Se glasses, but among like tellurides it did worse than assuming none. Other temperatures are unchecked, and many such glasses soften or crystallise below 600 K.", "at_300_k_w_per_m_k": 0.165, "along_x_y_and_z_at_300_k_w_per_m_k": [0.159, 0.196, 0.138], "by_temperature_w_per_m_k": {"100 K": 0.146, "150 K": 0.156, "200 K": 0.161, "250 K": 0.163, "300 K": 0.165, "400 K": 0.166, "500 K": 0.167, "600 K": 0.167}, "notes_on_the_results": {"cautions": ["Its response to a field was very uneven, or off by over 10% by the program's estimate, so it was run again without the field."]}}, "run_times": ["r²SCAN+rVV10 relaxation, perturbation theory with a field and Allen–Feldman sums in our DFT code (100 atoms): 690 s on 16 vCPUs (AMD EPYC).", "r²SCAN+rVV10 relaxation, perturbation theory and Allen–Feldman sums in our DFT code (100 atoms): 613 s on 16 vCPUs (AMD EPYC)."]}